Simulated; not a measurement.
{"formula": "YMnCrO6", "space_group": "P-31c", "property": "effective masses", "method": {"name": "r²SCAN+U without spin–orbit coupling or phonons, as the bare bands' conductivity masses, averaged over each edge's carriers at 300 K", "program": "The DFT code and BoltzTraP2 26.3.1"}, "notes": ["A carrier's mass is the harmonic mean over directions.", "The distance to the next band is the least at one k-point, among the states within 0.1 eV of the edge.", "A density-of-states mass is that of one band with both spins which would hold as many carriers.", "The moments are held in their order, which a real crystal may have lost at 300 K. Another order, even of nearly the same energy, can halve or double a heavy mass.", "These masses can depend strongly on the U, and with the same U two codes differed by a quarter in one of our tests. Real carriers in such a crystal may hop as small polarons, which are left out.", "Coordinates of k are in the reciprocal axes of the conventional cell.", "The remaining notes are on the crystal's structure and ground state.", "In our tests on oxides, the gap in r²SCAN with a U missed measured ones by 0.5 eV on average, and was about as often too wide as too narrow.", "r²SCAN+U can choose the wrong magnetic order, or give one to a crystal that really has none."], "caution": "Some of these results are doubtful; see the notes after them.", "structure": {"cell": {"a": 4.909, "c": 9.695}, "sites": [["Y", "2b", 0, 0, 0], ["Mn", "2c", "1/3", "2/3", 0.25], ["Cr", "2d", "2/3", "1/3", 0.25], ["O", "12i", 0.0032, 0.3726, 0.643]], "relaxed_in": "r²SCAN+U (U = 1.7 eV on Mn and 1 eV on Cr)", "starting_structure": "a calculated one from the Open Quantum Materials Database"}, "values": {"electron_mass_mₑ": 4.3, "electron_masses_by_direction_mₑ": {"in the ab plane": 4.4, "along c": 4.3}, "electron_density_of_states_mass_mₑ": 6.9, "effective_density_of_conduction_states_at_300_K_per_cm3": 4.6e+20, "conduction_bottom_at": "M", "distance_to_the_next_conduction_band_of_its_spin_eV": 0.0, "distance_to_the_conduction_bottom_of_the_other_spin_eV": 1.28, "hole_mass_mₑ": 5.0, "hole_masses_by_direction_mₑ": {"in the ab plane": 12, "along c": 2.3}, "hole_density_of_states_mass_mₑ": 8.7, "effective_density_of_valence_states_at_300_K_per_cm3": 6.5e+20, "valence_top_at": "near k = (0.25, 0.25, 0.14)", "distance_to_the_next_valence_band_of_its_spin_eV": 0.0, "distance_to_the_valence_top_of_the_other_spin_eV": 0.87}, "ground_state": {"method": "r²SCAN+U", "program": "dft", "energy_above_hull_meV_per_atom": 91, "magnetic_order": "ferromagnetic"}, "notes_on_the_results": {"notes": ["The gap of these bands, 0.43 eV, is well under HSE06's, 1.85, but HSE06 can overstate the gaps of such compounds, so either may be the nearer.", "The real crystal may be a metal, without these band edges."], "on_the_method": {"known_error": "We have no test on magnets or on bands as narrow as its electrons' and holes', whose masses depend strongly on the functional and the U, and whose real carriers often hop as small polarons."}}, "run_times": {"this_property": ["r²SCAN+U single point with band energies, 6 runs (18 atoms, 256 k-points, spin-polarised): from 13 s (bands at 1 k-point) to 40 s (bands at 320 k-points) on 16 vCPUs (AMD EPYC), summing to 2.7 min.", "BoltzTraP2, band interpolation and Boltzmann transport (18 atoms, 8 bands, 538 irreducible k-points): 7 s on 4 vCPUs (Intel Xeon).", "Together these used 44 vCPU-minutes."]}}